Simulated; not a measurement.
{"formula": "ScSi", "space_group": "Cmcm", "property": "shifts of the vibrations at Γ with pressure", "method": {"name": "harmonic modes at Γ, from force constants by perturbation theory in r²SCAN, in cells with 2% less and more volume, with the shape and atoms relaxed", "program": "The DFT code, with our own scripts for the modes and their slopes", "known_error": "In our only test on a metal, Sb, the slope was nearly twice the measured one, while in 14 insulators without moments, half of 62 measured slopes, all under 10 cm⁻¹ per GPa, were met within 0.4."}, "notes": ["A Grüneisen parameter is −d ln ν/d ln V, and a slope is that times the frequency over the bulk modulus, both at zero pressure and 0 K.", "In our tests, two codes' Grüneisen parameters differed by up to 0.15 for lines above 170 cm⁻¹, and mostly by up to 0.4 for those from 90 to 150, and none under 90 was compared.", "The k-points can move a metal's low modes far: in our tests a denser mesh raised one by half in one metal, and made a large imaginary one real in another."], "caution": "Some of these results are doubtful; see the notes after them.", "values": {"highest_mode_slope_cm-1_per_GPa": 6.0, "highest_mode_gruneisen_parameter": 1.62, "least_gruneisen_parameter_of_modes_from_50_cm-1": 1.17, "modes": [{"frequency_cm-1": 195, "symmetry": "B1g", "allowed_in": "Raman", "gruneisen_parameter": 1.17, "slope_cm-1_per_GPa": 2.1, "kinetic_energy_and_motion": "Sc 61%, Si 39%"}, {"frequency_cm-1": 214, "symmetry": "B3g", "allowed_in": "Raman", "gruneisen_parameter": 1.34, "slope_cm-1_per_GPa": 2.7, "kinetic_energy_and_motion": "Sc 95%"}, {"frequency_cm-1": 222, "symmetry": "Ag", "allowed_in": "Raman", "gruneisen_parameter": 1.58, "slope_cm-1_per_GPa": 3.3, "kinetic_energy_and_motion": "Sc 94%"}, {"frequency_cm-1": 284, "symmetry": "B2u", "allowed_in": "infrared", "gruneisen_parameter": 1.72, "slope_cm-1_per_GPa": 4.6, "kinetic_energy_and_motion": "Si 62%, Sc 38%"}, {"frequency_cm-1": 305, "symmetry": "B1u", "allowed_in": "infrared", "gruneisen_parameter": 1.5, "slope_cm-1_per_GPa": 4.3, "kinetic_energy_and_motion": "Si 62%, Sc 38%"}, {"frequency_cm-1": 327, "symmetry": "B1g", "allowed_in": "Raman", "gruneisen_parameter": 1.6, "slope_cm-1_per_GPa": 4.9, "kinetic_energy_and_motion": "Si 61%, Sc 39%"}, {"frequency_cm-1": 347, "symmetry": "B3u", "allowed_in": "infrared", "gruneisen_parameter": 1.5, "slope_cm-1_per_GPa": 4.9, "kinetic_energy_and_motion": "Si 62%, Sc 38%"}, {"frequency_cm-1": 383, "symmetry": "Ag", "allowed_in": "Raman", "gruneisen_parameter": 1.55, "slope_cm-1_per_GPa": 5.5, "kinetic_energy_and_motion": "Si 94%; stretches Si–Si"}, {"frequency_cm-1": 393, "symmetry": "B3g", "allowed_in": "Raman", "gruneisen_parameter": 1.62, "slope_cm-1_per_GPa": 6.0, "kinetic_energy_and_motion": "Si 95%; stretches Si–Si"}], "bulk_modulus_GPa": 107, "percent_change_of_axes_for_1_percent_of_volume": {"a": 0.36, "b": 0.32, "c": 0.31}}, "structure": {"cell": {"a": 3.992, "b": 9.892, "c": 3.663}, "sites": [["Sc", "4c", 0, 0.139, 0.25], ["Si", "4c", 0, 0.4193, 0.25]], "relaxed_in": "r²SCAN", "starting_structure": "a calculated one from the Materials Project"}, "ground_state": {"method": "r²SCAN", "program": "dft", "energy_above_hull_meV_per_atom": 0, "magnetic_order": "none"}, "notes_on_the_results": {"notes": ["If it's really a metal, free electrons largely hide the infrared lines.", "A separate calculation of its harmonic spectrum, by frozen waves, found no imaginary mode at its own wavevectors."]}, "run_times": {"this_property": ["r²SCAN relaxation in a fixed cell, 6 runs (4 atoms, 2,880 k-points): from 9 s (1 step) to 38 s (4 steps) on 16 vCPUs, summing to 1.9 min.", "r²SCAN DFPT Γ-point phonons with their ground state, 3 runs (4 atoms, 2,880 k-points): 80 to 90 s each on 16 vCPUs (AMD EPYC), summing to 4.3 min.", "Together these used 99 vCPU-minutes."]}}